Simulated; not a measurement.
{"formula": "RhV3O9", "space_group": "C2/c", "property": "band gap", "method": {"name": "HSE06, without phonons or spin–orbit coupling, but for the values that name the coupling", "program": "dft"}, "notes": ["Coordinates of k are in the reciprocal axes of the conventional cell."], "values": {"band_gap_eV": 2.2, "gap_type": "indirect", "valence_top_at": "zone-boundary point k = (0.5, 0.5, −0.5)", "conduction_bottom_at": "Γ", "least_direct_gap_eV": 2.24, "least_direct_gap_at": "Γ", "band_gap_with_spin_orbit_eV": 2.19}, "structure": {"cell": {"a": 13.935, "b": 6.967, "c": 9.969, "beta": 125.88}, "sites": [["Rh", "4c", 0.25, 0.25, 0], ["V", "4e", 0, 0.4777, 0.25], ["V", "8f", 0.1231, 0.101, 0.1824], ["O", "4a", 0, 0, 0], ["O", "8f", 0.075, 0.3292, 0.1974], ["O", "8f", 0.1002, 0.3889, 0.9119], ["O", "8f", 0.1611, 0.0361, 0.8431], ["O", "8f", 0.2353, 0.1239, 0.1666]], "relaxed_in": "r²SCAN", "starting_structure": "a calculated one from the Alexandria database"}, "ground_state": {"method": "r²SCAN", "program": "dft", "energy_above_hull_meV_per_atom": 3, "band_gap_eV": 0.97, "magnetic_order": "none"}, "notes_on_the_results": {"notes": ["The gap with spin–orbit coupling is HSE06's, less the 0.01 eV that the coupling takes from the gap in r²SCAN on this structure."], "on_the_method": {"known_error": "In our tests on 13 compounds of Ru, Rh or Os without moments, to which it gave under 2.3 eV, HSE06's gap was always wider than the measured one, by 0.35 eV on average."}}, "run_times": {"this_property": ["HSE06 single point with band energies (26 atoms, 45 k-points, bands at 6 k-points): 83 s on 16 vCPUs (AMD EPYC).", "r²SCAN+SOC single point with band energies (26 atoms, 45 k-points, with a search for the band edges over many further k-points): 34 s on 16 vCPUs (AMD EPYC).", "Together these used 31 vCPU-minutes.", "Of these, the runs added for a study of the band edges with spin–orbit coupling (methods run: r²SCAN+SOC) used 9.1 vCPU-minutes.", "A calculation may also rest on runs that weren't added for it."]}}